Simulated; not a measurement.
{"formula": "TlInP2Se6", "space_group": "P-1", "property": "relaxed structure and ground state", "method": {"name": "PBEsol", "program": "dft", "in_general": "The crystal is relaxed with density functional theory in a plane-wave PAW code, using PBEsol, a GGA functional, with spin. DFT starts from a learned potential's guess (PET-MAD or PET-OMat) where that lies near the starting structure, and from the starting structure too where the guess goes far. A few collinear magnetic orders are tried wherever a moment survives, and the relaxation keeps the starting symmetry unless such an order lowers it. All this is at 0 K, for perfectly ordered crystals, without zero-point energy, spin–orbit coupling, a Hubbard U or long-range dispersion forces.", "caveats": ["Spin–orbit coupling, which is left out, may narrow this gap. In our tests on 202 insulators with thallium, pooled over methods from PBE and r²SCAN to hybrids and G₀W₀, it took 0.15 eV off the gap in the median, and up to 1.0."]}, "values": {"volume_Å3_per_atom": 26.22, "density_g_per_cm3": 5.41, "formation_energy_eV_per_atom": -0.263, "band_gap_eV": 1.34, "least_direct_gap_eV": 1.47, "magnetic_order": "none"}, "structure": {"cell": {"a": 6.434, "b": 7.572, "c": 12.063, "alpha": 100.77, "beta": 93.63, "gamma": 113.22}, "sites": [["Tl", "2i", 0.173, 0.3202, 0.039], ["In", "2i", 0.2906, 0.063, 0.5938], ["P", "2i", 0.0709, 0.6588, 0.2943], ["P", "2i", 0.2029, 0.9522, 0.2449], ["Se", "2i", 0.0588, 0.2852, 0.5392], ["Se", "2i", 0.0964, 0.9791, 0.7812], ["Se", "2i", 0.2004, 0.5544, 0.8363], ["Se", "2i", 0.3399, 0.9173, 0.088], ["Se", "2i", 0.3625, 0.5795, 0.3141], ["Se", "2i", 0.4681, 0.1642, 0.3924]], "relaxed_in": "PBEsol", "starting_structure": "a measured one from the Crystallography Open Database", "before_relaxation": {"space_group": "P-1", "cell": {"a": 6.431, "b": 7.5, "c": 12.124, "alpha": 100.55, "beta": 93.74, "gamma": 113.45}, "sites": [["Tl", "2i", 0.1888, 0.3281, 0.0387], ["In", "2i", 0.2938, 0.0696, 0.5937], ["P", "2i", 0.066, 0.6531, 0.2967], ["P", "2i", 0.1999, 0.946, 0.2467], ["Se", "2i", 0.0563, 0.285, 0.5373], ["Se", "2i", 0.0946, 0.9807, 0.7765], ["Se", "2i", 0.2043, 0.5604, 0.8306], ["Se", "2i", 0.329, 0.9095, 0.0897], ["Se", "2i", 0.3573, 0.5744, 0.3171], ["Se", "2i", 0.4689, 0.1586, 0.39]]}}, "measured": ["Measured at 175 K: a = 6.431 Å, b = 7.500 Å, c = 12.124 Å, α = 100.55°, β = 93.74° and γ = 113.45° (McGuire et al., Chemistry of Materials, 2005; COD 4000513). The relaxed volume is 0.6% larger. In the measured cell, the relaxed fractional coordinates put every atom within 0.10 Å of its measured place."], "notes_on_the_results": {"notes": ["Relaxed TlInP₂Se₆: space group P-1, 20 atoms in the primitive cell, 26.22 Å³ per atom, 5.41 g/cm³", "Neighbours: Tl has 7 Se at 3.18 to 3.74 Å [1 more Se at 3.89 Å]. In has 6 Se at 2.71 to 2.86 Å [InSe₆ octahedron, angles 79 to 101°]. P1 and P2 have 3 Se at 2.15 to 2.25 Å and 1 P at 2.26 Å. Se1 and Se6 have 1 P at 2.25 Å and 2 In at 2.75 to 2.86 Å. Se2 has 1 P at 2.20 Å, 1 In at 2.71 Å (P–Se–In 101°) and 2 Tl at 3.47 and 3.52 Å. Se3 has 1 P at 2.15 Å and 2 Tl at 3.25 and 3.26 Å. Se4 has 1 P at 2.15 Å and 2 Tl at 3.18 and 3.74 Å. Se5 has 1 P at 2.20 Å, 1 In at 2.71 Å (P–Se–In 102°) and 1 Tl at 3.39 Å. The shortest Tl–P distance is 3.77 Å and In–In 3.91 Å.", "DFT ends in this structure both from the starting structure and from a learned potential's guess.", "Formation energy: −0.263 eV per atom, from hcp Tl (space group P6_3/mmc), tetragonal In (space group I4/mmm), black P (space group Cmce; measured enthalpies usually start from red P or else from white P, which lies higher) and trigonal Se (space group P3_121).", "Magnetism: no moments survive from a start with parallel spins.", "Band gap (PBEsol): 1.34 eV, indirect, from a point near k = (0.43, −0.45, 0.55) to a point near k = (0.02, −0.09, 0.4). The least direct gap is 1.47 eV, at a point near k = (0.02, −0.07, 0.44). Spin–orbit coupling, which is left out, may narrow this gap. In our tests on 202 insulators with thallium, pooled over methods from PBE and r²SCAN to hybrids and G₀W₀, it took 0.15 eV off the gap in the median, and up to 1.0. Here k is in the reciprocal axes of the conventional cell."]}, "run_times": {"this_calculation": ["PBEsol single point, 2 runs (20 atoms, 18 k-points, spin-polarised): 24 to 25 s each on 4 vCPUs (AMD EPYC).", "PBEsol relaxation, 4 runs (20 atoms): from 8 s (18 k-points, 5 steps) to 24 s (90 k-points, 2 steps) on 16 vCPUs (AMD EPYC), summing to 63 s.", "PBEsol single point with band energies, 3 runs (20 atoms, 18 k-points): from 20 s (bands at 88 k-points) to 47 s (bands at 105 k-points) on 16 vCPUs (AMD EPYC), summing to 99 s.", "Together these used 46 vCPU-minutes."]}}